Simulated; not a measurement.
{"formula": "CaPd3O6", "space_group": "Cmmm", "property": "electric field gradients and quadrupole couplings", "method": {"name": "r²SCAN", "program": "dft", "known_error": "In our tests on 74 crystals, 83 quadrupole couplings of various elements lay typically 10% from the measured ones, and within 25% four times in five, though small ones can be far off."}, "notes": ["The gradients are for atoms at rest. Vzz is the tensor's principal value of largest size. A coupling is the size of eQVzz/h, for the isotope's tabulated quadrupole moment Q (Stone, IAEA, INDC(NDS)-0833, 2021). A site's number counts its element's sites in the structure's order."], "caution": "Some of these results are doubtful; see the notes after them.", "structure": {"cell": {"a": 7.213, "b": 10.159, "c": 3.174}, "sites": [["Ca", "2a", 0, 0, 0], ["Pd", "2b", 0.5, 0, 0], ["Pd", "4f", 0.25, 0.25, 0.5], ["O", "4j", 0, 0.1653, 0.5], ["O", "8p", 0.2052, 0.3711, 0]], "relaxed_in": "r²SCAN", "starting_structure": "a calculated one from the Open Quantum Materials Database"}, "values": {"sites": {"Ca": {"Vzz_1e21_V_per_m2": -5.57, "asymmetry": 0.25, "isotope": "43Ca", "quadrupole_coupling_size_MHz": 5.5, "highest_NQR_line_MHz": 1.17}, "Pd1": {"Vzz_1e21_V_per_m2": null}, "Pd2": {"Vzz_1e21_V_per_m2": null}, "O1": {"Vzz_1e21_V_per_m2": -15.1, "asymmetry": 0.85, "Vzz_axis": "along c", "isotope": "17O", "quadrupole_coupling_size_MHz": 9.32, "highest_NQR_line_MHz": 2.53}, "O2": {"Vzz_1e21_V_per_m2": -12.7, "asymmetry": 0.14, "Vzz_axis": "at 71° to its shortest bond (to Pd)", "isotope": "17O", "quadrupole_coupling_size_MHz": 7.88, "highest_NQR_line_MHz": 2.36}}}, "ground_state": {"method": "r²SCAN", "program": "dft", "energy_above_hull_meV_per_atom": 0, "magnetic_order": "none"}, "notes_on_the_results": {"notes": ["In 10²¹ V/m², Vzz comes out as −5.18 (asymmetry 0.29) at Pd1 and −7.93 (asymmetry 0.48) at Pd2. That isn't given as a value, since it's what is left of large parts that cancel, on which our codes have disagreed.", "By Löwdin's projections, O1's p orbital along the axis of Vzz holds 1.87 electrons, and the two across it 1.53 each on average; O2's p orbital along the axis of Vzz holds 1.81 electrons, and the two across it 1.53 each on average. These counts move charge from anions to cations, so they compare only between sites with like neighbours, and to about 0.03 electron. In our tests such counts followed large changes of a gradient, but not always those of about 10%.", "Where the asymmetry is near 1, Vzz's sign and axis say little.", "The remaining notes are on the crystal's structure and ground state.", "In r²SCAN, a gap as narrow as this crystal's is often half the real one, or less."]}, "run_times": {"this_property": ["r²SCAN single point with electric field gradients (10 atoms, 300 k-points): 10 s on 4 vCPUs (AMD EPYC).", "r²SCAN single point (10 atoms, 300 k-points): 15 s on 4 vCPUs (AMD EPYC).", "Together these used 1.7 vCPU-minutes."]}}